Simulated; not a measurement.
{"formula": "Ag2ZnSiS4", "space_group": "Pmn2_1", "property": "effective masses", "method": {"name": "r²SCAN without spin–orbit coupling or phonons, as the bare bands' conductivity masses, averaged over each edge's carriers at 300 K", "program": "The DFT code and BoltzTraP2 26.3.1", "known_error": "In our tests against HSE06 with spin–orbit coupling, r²SCAN's mean masses were 8% off for the electrons of 12 semiconductors and 13% off for the holes of nine, which were mostly too light."}, "notes": ["A carrier's mass is the harmonic mean over directions.", "The distance to the next band is the least at one k-point, among the states within 0.1 eV of the edge.", "The remaining notes are on the crystal's structure and ground state.", "r²SCAN puts Cu's and Ag's filled d levels too high, so such a compound's gap is typically 0.6 to 1.1 eV too narrow, and can close."], "structure": {"cell": {"a": 7.321, "b": 7.045, "c": 6.444}, "sites": [["Ag", "4b", 0.2395, 0.1662, 0], ["Zn", "2a", 0, 0.3614, 0.4809], ["Si", "2a", 0, 0.6637, 0.9849], ["S", "2a", 0, 0.3909, 0.8452], ["S", "2a", 0, 0.6522, 0.3152], ["S", "4b", 0.2387, 0.8196, 0.8904]], "relaxed_in": "r²SCAN", "starting_structure": "a calculated one from the Open Quantum Materials Database"}, "values": {"electron_mass_mₑ": 0.24, "electron_masses_by_direction_mₑ": {"along a": 0.23, "along c": 0.24, "along b": 0.25}, "electron_density_of_states_mass_mₑ": 0.23, "effective_density_of_conduction_states_at_300_K_per_cm3": 2.8e+18, "conduction_bottom_at": "Γ", "distance_to_the_next_conduction_band_eV": 0.94, "hole_mass_mₑ": 1.1, "hole_masses_by_direction_mₑ": {"along a": 0.53, "along b": 2.3, "along c": 3.1}, "hole_density_of_states_mass_mₑ": 1.5, "effective_density_of_valence_states_at_300_K_per_cm3": 4.7e+19, "valence_top_at": "Γ", "distance_to_the_next_valence_band_eV": 0.08}, "ground_state": {"method": "r²SCAN", "program": "dft", "energy_above_hull_meV_per_atom": 14, "magnetic_order": "none"}, "notes_on_the_results": {"notes": ["The remaining notes are on the crystal's structure and ground state.", "The crystal lies 14 meV per atom above another structure of this formula, one from the Materials Project in space group Pc."]}, "run_times": {"this_property": ["r²SCAN single point with band energies, 6 runs (16 atoms, 36 k-points): from 10 s (bands at 39 k-points) to 30 s (bands at 320 k-points) on 16 vCPUs (AMD EPYC), summing to 2.0 min.", "BoltzTraP2, band interpolation and Boltzmann transport (16 atoms, 4 bands, 479 irreducible k-points): 12 s on 4 vCPUs (AMD EPYC).", "Together these used 33 vCPU-minutes."]}}